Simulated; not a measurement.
{"formula": "Rb2Na2ThTe4", "space_group": "C2/m", "property": "relaxed structure and formation energy", "method": {"name": "r²SCAN+rVV10", "program": "our DFT code"}, "notes": ["A learned potential took the relaxation's first steps, and DFT finished it. No distortion of lower symmetry was looked for, except any that an order of spins or orbitals brings, so the crystal may be unstable against one.", "The values with spin–orbit coupling rest on a further run, with no atom moved. All the others leave it out. In our tests on ThN and ThTe, the coupling raised the formation energy by 0.01 eV per atom in our DFT code, but by 0.06 and 0.03 in VASP.", "The hull is built from a list of measured and predicted phases of these elements, in the same method. Most of those were relaxed by a learned potential and then loosely by DFT, which in a few left the potential's cell as it was.", "In our tests the cohesive energies of Th to Cm missed by up to 1 eV per atom.", "A label such as Te1 counts that element's sites, in the structure's order.", "The formation energy is relative to bcc Rb, bcc Na, fcc Th and trigonal Te.", "Our list of phases has no other structure of this formula, so none was compared.", "Thorium has no stable isotope, so this crystal is radioactive.", "The gap in r²SCAN+rVV10 is typically 20 to 30% too narrow, by our tests.", "With spin–orbit coupling a gap in r²SCAN+rVV10 is usually too narrow, so it needn't be nearer the real one than the gap without."], "structure": {"cell": {"a": 17.477, "b": 4.735, "c": 8.669, "beta": 111.36}, "sites": [["Rb", "4i", 0.1365, 0, 0.5634], ["Na", "4i", 0.3182, 0, 0.0208], ["Th", "2a", 0, 0, 0], ["Te", "4i", 0.1919, 0, 0.1941], ["Te", "4i", 0.4938, 0, 0.2429]], "relaxed_in": "r²SCAN+rVV10", "before_relaxation": {"source": "a calculated one from the Alexandria database", "space_group": "C2/m", "cell": {"a": 17.759, "b": 4.779, "c": 8.88, "beta": 111.66}, "sites": [["Rb", "4i", 0.1381, 0, 0.5584], ["Na", "4i", 0.3195, 0, 0.0237], ["Th", "2a", 0, 0, 0], ["Te", "4i", 0.1906, 0, 0.1899], ["Te", "4i", 0.4956, 0, 0.2377]]}}, "values": {"formation_energy_eV_per_atom": -1.304, "energy_above_hull_meV_per_atom": 38, "cohesive_energy_eV_per_atom": 3.56, "band_gap_eV": 1.83, "gap_is_direct": true, "least_direct_gap_eV": 1.83, "density_g_per_cm3": 4.77, "volume_Å3_per_atom": 37.11, "magnetic_order": "none", "formation_energy_with_spin_orbit_eV_per_atom": -1.3, "band_gap_with_spin_orbit_eV": 1.7, "least_direct_gap_with_spin_orbit_eV": 1.7, "dimensions_of_bonding": 3, "is_polar": false, "nearest_neighbours_Å": {"Na–Te": 2.97, "Th–Te": 3.16, "Rb–Te": 3.67}, "neighbours": {"Rb": "7 Te at 3.67 to 4.05 Å", "Na": "4 Te (1 at 2.97, 2 at 2.98 and 1 at 3.09 Å) [NaTe₄ tetrahedron, angles 103 to 116°]", "Th": "6 Te (2 at 3.16 and 4 at 3.20 Å) [ThTe₆ octahedron, angles 84 to 96°]", "Te1": "3 Na (2 at 2.98 and 1 at 3.09 Å), 1 Th at 3.16 Å and 3 Rb (1 at 3.67 and 2 at 3.80 Å)", "Te2": "1 Na at 2.97 Å, 2 Th at 3.20 Å and 4 Rb (2 at 3.81 and 2 at 4.05 Å)"}, "shortest_distances_of_other_pairs_Å": {"Na–Na": 3.29}, "lowest_mixture_of_other_formulas": [{"formula": "Rb2ThTe3", "space_group": "C2/m", "share_of_atoms": 0.667, "formation_energy_eV_per_atom": -1.46, "structure_is_by_analogy": true}, {"formula": "Na2Te", "space_group": "Fm-3m", "share_of_atoms": 0.333, "formation_energy_eV_per_atom": -1.104, "structure_is_from": "the Materials Project"}], "energy_above_that_mixture_meV_per_atom": 38}, "notes_on_the_results": {"notes": ["Through its 4 Te, Na shares edges with 2 Na and 2 Th, and corners with 2 Na (Na–Te–Na 105°) and 1 Th. Through its 6 Te, Th shares edges with 4 Na and 2 Th, and corners with 2 Na. That count leaves out Rb.", "No moments survive from a start with parallel spins.", "The band gap is direct, at Γ."], "on_the_method": {"known_error": "On compounds with a large volume per atom in our tests, it missed measured formation enthalpies by 0.06 eV per atom and volumes by 1.7% on average. Its competing phases and elements may have used any of our builds. Put on one zero, their energies agreed within 0.13 meV per atom in nine of ten, but about one magnetic run in fifty ended in another state."}}, "run_times": {"relaxation_and_ground_state": ["The learned potential PET-MAD, first guess at the structure, which DFT may not use (9 atoms): 9 s on 4 vCPUs (AMD EPYC).", "Our DFT code, r²SCAN+rVV10 single point, 2 runs (9 atoms): 9 s (24 k-points) and 14 s (36 k-points, spin-polarised) on 4 vCPUs (Intel Xeon).", "Our DFT code, r²SCAN+rVV10 relaxation, 2 runs (9 atoms): 7 s (135 k-points, 2 steps) and 9 s (36 k-points, 6 steps) on 16 vCPUs (Intel Xeon).", "Our DFT code, r²SCAN+rVV10 single point with band energies (9 atoms, 36 k-points, bands at 64 k-points): 12 s on 16 vCPUs (Intel Xeon).", "Our DFT code, r²SCAN+rVV10 single point with band energies (9 atoms, 36 k-points, bands at 5 k-points): 11 s on 4 vCPUs (Intel Xeon).", "Our DFT code, r²SCAN+rVV10+SOC single point with band energies, 2 runs (9 atoms, 24 k-points): 10 s (bands at 9 k-points) and 15 s (with a search for the band edges over many further k-points) on 16 vCPUs (Intel Xeon).", "Together these used 17 vCPU-minutes."]}}